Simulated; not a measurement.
{"molecule": "Zr(O)H", "what": "How hydridooxozirconium ionises, takes up an electron and breaks into ions, in the gas", "formula": "HOZr", "about": "Each species is calculated as one molecule in vacuum, in its lowest form found. Molecules are chosen to fill series, and some have never been made.", "series": ["The ions of M(O)H, in the gas", "The ions of Zr(O)X, in the gas", "The ions of Zr(O)Hₙ, in the gas", "Ions by the loss of O from M(O)H, in the gas", "Ions by the loss of O from Zr(O)X, in the gas", "Ions by the loss of O from Zr(O)Hₙ, in the gas", "Ions by the loss of H from M(O)H, in the gas", "Ions by the loss of X from Zr(O)X, in the gas"], "method": {"program": "PySCF 2.15.1, with density fitting. Our own code converges most of its orbitals, by direct minimisation, moves the atoms, and does some of its sums in a faster order.", "structures": "Relaxed in ωB97X-D3(BJ) and def2-TZVP (def2-SVP on C and H past 12 atoms), with core potentials beyond Kr, and with diffuse s and p functions for an anion. Differences of its forces gave the harmonic vibrations. Hirshfeld's charges and spins rest on spherical, spin-restricted Hartree–Fock atoms in their ground configurations, with fractional fillings.", "search": "A neutral's shapes, conformers and spins were searched with the learned potential OrbMol-v2, and then with DFT. Each ion was relaxed in its likely spins, first in def2-SVP, from the neutral's structure, from forms that the potential proposed and, with up to 8 atoms, from stretched and bent ones. It's the lowest form that any start reached, even if its bonds changed. Other isomers weren't searched for, and may lie lower.", "energies": "Differences of single points on those structures, with all electrons and scalar relativity (X2C), in x2c-TZVPPall with diffuse s, p and d functions (on H, x2c-TZVPall with a diffuse s). Each electronic state is the lowest found in ωB97X-D3(BJ), and the other methods start from it. Open shells are unrestricted, and so is a singlet where that was found to lower it. The main method is ωB97M-V, whose VV10 term is added after convergence, and B2GP-PLYP is a double hybrid. Each species has the spin that is lowest in ωB97M-V, unless all three other functionals put another lower. PBE0, and r²SCAN more so, tend to spread a hole or an extra electron too widely, which makes such ions too stable. An anion counts only if it holds its electron, in ωB97M-V and at its own structure, since the energy of one that doesn't depends on the basis.", "CCSD(T)": "On BHandHLYP's determinant of the same state, in x2c-QZVPPall with diffuse s to f functions (on H, x2c-TZVPPall with diffuse s and p). The empty orbitals are cut to the natural ones with fillings over about 10⁻⁴, and MP2 adds the rest. The valence is correlated, with the outer core of groups 1 to 12 and the filled d shell of groups 13 and 14. It isn't extrapolated to a complete basis.", "shared_terms": "Every method's value includes the same spin–orbit shift, from two-component X2C with Boettger's screening, in a split-valence basis, with 30% exact and 70% non-collinear Slater exchange, whose spin part is scaled where a transition metal's spin would otherwise change. In tests that scaling itself lowered a state by up to 0.14 eV (2% of an ionisation energy), and which states had it isn't recorded. The shift can also miss much of a degenerate level's lowering, which matters most in small radicals of heavy metals. Adiabatic values and thresholds are for 0 K, with the same unscaled zero-point energies. Vertical ones have none. An affinity is positive where the anion lies below the neutral.", "neutrals_whose_search_was_refined_in_PBE0-D3(BJ)_in_dft": ["ZrH"]}, "checks_against_measurements": ["On 24 measured vertical ionisation energies of transition metals' compounds (d⁰ and d¹⁰ halides and oxides, metallocenes and two carbonyls), ωB97M-V is off by a mean of 0.22 eV (2.3%), which passes the limit of 5% that was set beforehand, as do its trends. It had no case like this one, so this counts as unchecked.", "On 23 measured adiabatic ionisation energies of transition metals' compounds (small oxides, carbonyls, Cp compounds and three monofluorides), ωB97M-V is off by a mean of 0.22 eV (2.9%), which passes the limit of 5% that was set beforehand, as do its trends. It had no case like this one, so this counts as unchecked.", "On 36 measured adiabatic electron affinities of transition metals' compounds (mostly oxides and carbonyls, with only two halides), ωB97M-V is off by a mean of 0.20 eV (9.8%), which passes the limit of 12% that was set beforehand, as do its trends. Its mean signed error is -5.6%, and its largest is 0.82 eV. Its differences between related molecules are 32% off, and 71 of the 72 that are clearly not zero have the right sign. The other methods' mean errors are PBE0-D3(BJ) 9.5% on 36, r²SCAN-D4 10.7% on 36, B2GP-PLYP-D3(BJ) 18.5% on 36, CCSD(T) 4.9% on 30.", "On 14 measured vertical detachment energies (two thirds of them of metal halides' closed-shell anions), ωB97M-V is off by a mean of 0.13 eV (2.7%), but that is too few to judge. It gave no value for 1 more. Its mean signed error is -2.0%, and its largest is 0.22 eV. Its differences between related molecules are 17% off, and 5 of the 5 that are clearly not zero have the right sign. The other methods' mean errors are PBE0-D3(BJ) 11.1% on 14, r²SCAN-D4 15.0% on 14, B2GP-PLYP-D3(BJ) 5.4% on 14, CCSD(T) 1.2% on 14.", "On 16 measured thresholds of dissociative ionisation (of halomethanes, three hydrides and three carbonyls), ωB97M-V is off by a mean of 0.25 eV (2.1%), which passes the limit of 3% that was set beforehand, as do its trends. It had no case like this one, so this counts as unchecked.", "Vertical affinities and the other thresholds have no check of their own."], "check_of_the_search": "120 of these molecules, of up to 25 atoms, were drawn at random and calculated again from other starts, with twice the search. Of 63 main-group ones, 59 kept their ionisation energies and adiabatic affinity within 0.05 eV (about 0.5% of an ionisation energy), and in 1 a value changed by over 0.2 eV or only one search found the ion. Of 57 with a transition metal, 54 kept their ionisation energies and adiabatic affinity within 0.05 eV (about 0.5% of an ionisation energy), and in none a value changed by over 0.2 eV or only one search found the ion.", "check_in_a_second_code": "Psi4 1.11 repeated ωB97M-V's single points for 56 small molecules drawn at random, from its own first guess and with no search for the electronic state. Of 99 adiabatic ionisation energies and affinities, 88 agree within 0.02 eV (about 0.2% of an ionisation energy, or 1% of an affinity), and 9 differ by over 0.1 eV. In 8 of those Psi4's total energies are the higher, as they would be if it stopped in a higher state. The median difference is 0.3 meV. ", "doubts": ["Some of these results are doubtful; see the notes after them."], "ionisation": {"vertical_ionisation_energy": {"eV": {"ωB97M-V": 7.0, "PBE0-D3(BJ)": 7.12, "r²SCAN-D4": 7.13, "B2GP-PLYP-D3(BJ)": 6.98, "CCSD(T)": 6.97}, "agreement": "They agree on its sign, and span 0.16 eV (2% of ωB97M-V's).", "of_which_eV": {"spin–orbit": 0.0}}, "adiabatic_ionisation_energy": {"eV": {"ωB97M-V": 6.93, "PBE0-D3(BJ)": 7.05, "r²SCAN-D4": 7.08, "B2GP-PLYP-D3(BJ)": 6.97, "CCSD(T)": 6.96}, "agreement": "They agree on its sign, and span 0.15 eV (2% of ωB97M-V's).", "of_which_eV": {"zero-point": 0.02, "spin–orbit": 0.0}}, "the_ion's_relaxation_from_the_neutral's_structure_in_ωB97M-V_eV": -0.09, "the_orbital_that_is_emptied_in_ωB97M-V": {"percent_on": {"Zr 5s": 50, "Zr 4d": 41, "beyond the free atoms' filled and partly filled shells": 7}, "rms_radius_Å": 1.8, "without_that_electron_it_is_a": "singlet"}}, "attachment": {"vertical_electron_affinity": {"eV": {"ωB97M-V": 1.14, "PBE0-D3(BJ)": 1.02, "r²SCAN-D4": 0.91, "B2GP-PLYP-D3(BJ)": 1.09, "CCSD(T)": 1.32}, "agreement": "They agree on its sign, and span 0.41 eV (36% of ωB97M-V's).", "of_which_eV": {"spin–orbit": 0.01}}, "adiabatic_electron_affinity": {"eV": {"ωB97M-V": 1.18, "PBE0-D3(BJ)": 1.13, "r²SCAN-D4": 1.14, "B2GP-PLYP-D3(BJ)": 1.15, "CCSD(T)": 1.38}, "agreement": "They agree on its sign, and span 0.25 eV (21% of ωB97M-V's).", "of_which_eV": {"zero-point": 0.02, "spin–orbit": 0.01}}, "anion's_vertical_detachment_energy": {"eV": {"ωB97M-V": 1.21, "PBE0-D3(BJ)": 1.17, "r²SCAN-D4": 1.16, "B2GP-PLYP-D3(BJ)": 1.16, "CCSD(T)": 1.39}, "agreement": "They agree on its sign, and span 0.23 eV (19% of ωB97M-V's).", "of_which_eV": {"spin–orbit": 0.01}}, "the_ion's_relaxation_from_the_neutral's_structure_in_ωB97M-V_eV": -0.02, "the_extra_electron's_orbital_in_the_relaxed_anion_in_ωB97M-V": {"percent_on": {"Zr 5s": 57, "Zr 4d": 24, "beyond the free atoms' filled and partly filled shells": 14}, "rms_radius_Å": 2.3, "without_that_electron_it_is_a": "doublet"}}, "breaking": {"a_threshold_is": "The least energy that an electron has to bring, for two parts at rest in their lowest forms. An ion can appear later than that, since no barrier or rate of breaking is calculated, and attachment happens only at the molecule's resonances, which aren't calculated either. A negative threshold means that the step gives out energy. To break a bond into neutrals or an ion pair, an electron usually has to excite the molecule first, which can take several eV more than the energy given. Only the breaks that are listed were calculated, and another, such as one within a ligand or the loss of H2 or HX, may need less.", "breaks": [{"parts": [{"species": "ZrH", "name": "zirconium monohydride", "spins": {"ZrH": "quartet", "ZrH⁺": "triplet", "ZrH⁻": "triplet"}, "in_ωB97M-V_eV": {"adiabatic ionisation energy": 6.42, "adiabatic electron affinity": 0.76}}, {"species": "O", "name": "oxygen atom", "spins": {"O": "triplet", "O⁺": "quartet", "O⁻": "doublet"}, "in_ωB97M-V_eV": {"adiabatic ionisation energy": 13.79, "adiabatic electron affinity": 1.47}}], "thresholds": [{"bond dissociation energy at 0 K": "Zr(O)H → ZrH + O", "eV": {"ωB97M-V": 7.87, "PBE0-D3(BJ)": 7.71, "r²SCAN-D4": 7.87, "B2GP-PLYP-D3(BJ)": 8.16, "CCSD(T)": 8.17}, "agreement": "They agree on its sign, and span 0.46 eV (6% of ωB97M-V's).", "of_which_eV": {"zero-point": -0.1, "spin–orbit": -0.01}}, {"dissociative ionisation": "e⁻ + Zr(O)H → ZrH⁺ + O + 2 e⁻", "eV": {"ωB97M-V": 14.29, "PBE0-D3(BJ)": 14.36, "r²SCAN-D4": 14.68, "B2GP-PLYP-D3(BJ)": 14.67, "CCSD(T)": 14.73}, "agreement": "They agree on its sign, and span 0.44 eV (3% of ωB97M-V's).", "of_which_eV": {"zero-point": -0.09, "spin–orbit": -0.01}, "dissociation_energy_of_Zr(O)H⁺_into_these_in_ωB97M-V_eV": 7.36}, {"dissociative ionisation": "e⁻ + Zr(O)H → ZrH + O⁺ + 2 e⁻", "eV": {"ωB97M-V": 21.65, "PBE0-D3(BJ)": 21.53, "r²SCAN-D4": 21.56, "B2GP-PLYP-D3(BJ)": 21.81, "CCSD(T)": 21.67}, "agreement": "They agree on its sign, and span 0.28 eV (1% of ωB97M-V's).", "of_which_eV": {"zero-point": -0.1, "spin–orbit": -0.01}, "dissociation_energy_of_Zr(O)H⁺_into_these_in_ωB97M-V_eV": 14.72}, {"dissociative attachment": "e⁻ + Zr(O)H → ZrH⁻ + O", "eV": {"ωB97M-V": 7.11, "PBE0-D3(BJ)": 7.09, "r²SCAN-D4": 7.27, "B2GP-PLYP-D3(BJ)": 7.47, "CCSD(T)": 7.23}, "agreement": "They agree on its sign, and span 0.38 eV (5% of ωB97M-V's).", "of_which_eV": {"zero-point": -0.12, "spin–orbit": -0.02}, "dissociation_energy_of_Zr(O)H⁻_into_these_in_ωB97M-V_eV": 8.29}, {"dissociative attachment": "e⁻ + Zr(O)H → ZrH + O⁻", "eV": {"ωB97M-V": 6.4, "PBE0-D3(BJ)": 6.34, "r²SCAN-D4": 6.38, "B2GP-PLYP-D3(BJ)": 6.78, "CCSD(T)": 6.78}, "agreement": "They agree on its sign, and span 0.44 eV (7% of ωB97M-V's).", "of_which_eV": {"zero-point": -0.1, "spin–orbit": -0.01}, "dissociation_energy_of_Zr(O)H⁻_into_these_in_ωB97M-V_eV": 7.58}, {"ion pair": "e⁻ + Zr(O)H → ZrH⁺ + O⁻ + e⁻", "eV": {"ωB97M-V": 12.82, "PBE0-D3(BJ)": 13.0, "r²SCAN-D4": 13.19, "B2GP-PLYP-D3(BJ)": 13.29, "CCSD(T)": 13.34}, "agreement": "They agree on its sign, and span 0.52 eV (4% of ωB97M-V's).", "of_which_eV": {"zero-point": -0.09, "spin–orbit": -0.01}}]}, {"parts": [{"species": "ZrO", "name": "zirconium monoxide", "spins": {"ZrO": "singlet", "ZrO⁺": "doublet", "ZrO⁻": "doublet"}, "in_ωB97M-V_eV": {"adiabatic ionisation energy": 6.68, "adiabatic electron affinity": 1.12}}, {"species": "H", "name": "hydrogen atom", "spins": {"H": "doublet", "H⁺": "singlet", "H⁻": "singlet"}, "in_ωB97M-V_eV": {"adiabatic ionisation energy": 13.45, "adiabatic electron affinity": 0.76}}], "thresholds": [{"bond dissociation energy at 0 K": "Zr(O)H → ZrO + H", "eV": {"ωB97M-V": 2.77, "PBE0-D3(BJ)": 2.76, "r²SCAN-D4": 2.81, "B2GP-PLYP-D3(BJ)": 2.7, "CCSD(T)": 2.69}, "agreement": "They agree on its sign, and span 0.12 eV (4% of ωB97M-V's).", "of_which_eV": {"zero-point": -0.13, "spin–orbit": -0.01}}, {"dissociative ionisation": "e⁻ + Zr(O)H → ZrO⁺ + H + 2 e⁻", "eV": {"ωB97M-V": 9.44, "PBE0-D3(BJ)": 9.47, "r²SCAN-D4": 9.58, "B2GP-PLYP-D3(BJ)": 9.46, "CCSD(T)": 9.57}, "agreement": "They agree on its sign, and span 0.14 eV (1% of ωB97M-V's).", "of_which_eV": {"zero-point": -0.13, "spin–orbit": 0.0}, "dissociation_energy_of_Zr(O)H⁺_into_these_in_ωB97M-V_eV": 2.51}, {"dissociative ionisation": "e⁻ + Zr(O)H → ZrO + H⁺ + 2 e⁻", "eV": {"ωB97M-V": 16.22, "PBE0-D3(BJ)": 16.4, "r²SCAN-D4": 16.42, "B2GP-PLYP-D3(BJ)": 16.28, "CCSD(T)": 16.29}, "agreement": "They agree on its sign, and span 0.20 eV (1% of ωB97M-V's).", "of_which_eV": {"zero-point": -0.13, "spin–orbit": -0.01}, "dissociation_energy_of_Zr(O)H⁺_into_these_in_ωB97M-V_eV": 9.29}, {"dissociative attachment": "e⁻ + Zr(O)H → ZrO⁻ + H", "eV": {"ωB97M-V": 1.64, "PBE0-D3(BJ)": 1.63, "r²SCAN-D4": 1.73, "B2GP-PLYP-D3(BJ)": 1.63, "CCSD(T)": 1.49}, "agreement": "They agree on its sign, and span 0.24 eV (15% of ωB97M-V's).", "of_which_eV": {"zero-point": -0.14, "spin–orbit": -0.01}, "dissociation_energy_of_Zr(O)H⁻_into_these_in_ωB97M-V_eV": 2.83}, {"dissociative attachment": "e⁻ + Zr(O)H → ZrO + H⁻", "eV": {"ωB97M-V": 2.0, "PBE0-D3(BJ)": 2.18, "r²SCAN-D4": 2.13, "B2GP-PLYP-D3(BJ)": 2.19, "CCSD(T)": 1.97}, "agreement": "They agree on its sign, and span 0.22 eV (11% of ωB97M-V's).", "of_which_eV": {"zero-point": -0.13, "spin–orbit": -0.01}, "dissociation_energy_of_Zr(O)H⁻_into_these_in_ωB97M-V_eV": 3.19}, {"ion pair": "e⁻ + Zr(O)H → ZrO⁺ + H⁻ + e⁻", "eV": {"ωB97M-V": 8.68, "PBE0-D3(BJ)": 8.89, "r²SCAN-D4": 8.9, "B2GP-PLYP-D3(BJ)": 8.95, "CCSD(T)": 8.85}, "agreement": "They agree on its sign, and span 0.27 eV (3% of ωB97M-V's).", "of_which_eV": {"zero-point": -0.13, "spin–orbit": 0.0}}]}], "notes": ["In ωB97M-V the lowest dissociative ionisation here is e⁻ + Zr(O)H → ZrO⁺ + H + 2 e⁻, at 9.44 eV. It's the lowest in the other methods too.", "In ωB97M-V the lowest dissociative attachment here is e⁻ + Zr(O)H → ZrO⁻ + H, at 1.64 eV. It's the lowest in the other methods too."]}, "structures": [{"species": "Zr(O)H", "spin": "doublet", "⟨S²⟩_in_ωB97M-V": 0.75, "starts_relaxed": {"by the learned potential": 8, "by DFT": 5}, "in_ωB97X-D3(BJ)": {"parts": [{"part": "Zr", "count": 1, "Hirshfeld_charge_e": 0.65, "Hirshfeld_spin": 1.0}, {"part": "O", "count": 1, "distances_Å": {"Zr–O": 1.719}, "Hirshfeld_charge_e": -0.46, "Hirshfeld_spin": 0.0}, {"part": "H", "count": 1, "distances_Å": {"Zr–H": 1.865}, "Hirshfeld_charge_e": -0.19, "Hirshfeld_spin": 0.01}], "angles_degrees": {"H–Zr–O": [106]}, "zero_point_energy_eV": 0.197, "harmonic_wavenumbers_cm⁻¹": "522 1004 1655", "atoms_Å": "Zr 0.000 0.000 0.000; O -1.575 -0.624 0.292; H 0.829 -1.222 -1.140"}}, {"species": "Zr(O)H⁺", "spin": "singlet", "spins_relaxed": ["singlet", "triplet"], "starts_relaxed": {"by the learned potential": 24, "by DFT": 9}, "in_ωB97X-D3(BJ)": {"parts": [{"part": "Zr", "count": 1, "Hirshfeld_charge_e": 1.43}, {"part": "O", "count": 1, "distances_Å": {"Zr–O": 1.677}, "Hirshfeld_charge_e": -0.32}, {"part": "H", "count": 1, "distances_Å": {"Zr–H": 1.804}, "Hirshfeld_charge_e": -0.11}], "angles_degrees": {"H–Zr–O": [101]}, "zero_point_energy_eV": 0.217, "harmonic_wavenumbers_cm⁻¹": "581 1089 1834", "atoms_Å": "Zr 0.000 0.000 0.000; O -1.572 -0.570 0.116; H 0.701 -1.130 -1.219"}}, {"species": "Zr(O)H⁻", "spin": "singlet", "spins_relaxed": ["singlet", "triplet"], "electronic_energies_of_other_low_spins_over_this_one_eV": {"triplet": {"ωB97M-V": 0.3, "PBE0-D3(BJ)": 0.18, "r²SCAN-D4": 0.15, "B2GP-PLYP-D3(BJ)": 0.35}}, "starts_relaxed": {"by the learned potential": 40, "by DFT": 16}, "in_ωB97X-D3(BJ)": {"parts": [{"part": "Zr", "count": 1, "Hirshfeld_charge_e": -0.2}, {"part": "O", "count": 1, "distances_Å": {"Zr–O": 1.751}, "Hirshfeld_charge_e": -0.55}, {"part": "H", "count": 1, "distances_Å": {"Zr–H": 1.923}, "Hirshfeld_charge_e": -0.25}], "angles_degrees": {"H–Zr–O": [107]}, "zero_point_energy_eV": 0.179, "harmonic_wavenumbers_cm⁻¹": "498 934 1455", "atoms_Å": "Zr 0.000 0.000 0.000; O -1.614 -0.607 0.301; H 0.871 -1.242 -1.183"}}], "notes_on_the_results": {"doubts": ["ωB97M-V is 0.52 eV from CCSD(T) for e⁻ + Zr(O)H → ZrH⁺ + O⁻ + e⁻ (and over 0.35 eV for 2 more thresholds), so the main value is unsure.", "CCSD(T) is unsure, since its triples move it by 0.67 eV for e⁻ + Zr(O)H → ZrH⁺ + O + 2 e⁻ (and over 0.6 eV for 2 more thresholds).", "In the reference determinant of CCSD(T), Zr(O)H⁻ is a mixture of spins (⟨S²⟩ is 0.48, against 0.00 for a pure singlet), which makes CCSD(T) less sure.", "The doublet of ZrH lies too close to its quartet to be sure of its spin.", "In the reference determinant of B2GP-PLYP-D3(BJ), ZrH⁻ is a mixture of spins (⟨S²⟩ is 2.27, against 2.00 for a pure triplet), which makes B2GP-PLYP-D3(BJ) less sure.", "The methods disagree on the spin of ZrO: the triplet is lower in PBE0-D3(BJ) and r²SCAN-D4, by up to 0.09 eV. The relaxed ZrO is taken as the singlet in every method.", "In ωB97M-V, ZrO is a mixture of spins (⟨S²⟩ is 0.49, against 0.00 for a pure singlet), and no energy is corrected for that.", "In the reference determinant of CCSD(T), Zr(O)H⁻ at the neutral's structure is a mixture of spins (⟨S²⟩ is 0.43, against 0.00 for a pure singlet), which makes CCSD(T) less sure."]}, "run_times": ["search over shapes, conformers and spins, with the learned potential OrbMol-v2, 2 runs (2 to 3 atoms): 11 to 12 s each on 4 vCPUs (AMD EPYC).", "ωB97X-D3(BJ) relaxations of a neutral species, with its vibrations, and its single points in four functionals and with spin–orbit coupling, and its ions at that structure, its Hartree–Fock orbitals and its dipole in small fields, in PySCF, 5 runs (1 to 3 atoms): 6 to 246 s each on 4 vCPUs (AMD EPYC).", "CCSD(T) in a quadruple-zeta basis, in PySCF, 15 runs (1 to 3 atoms): 4 to 129 s each on 4 vCPUs (AMD EPYC, Intel Xeon).", "search over the ions' shapes, conformers and spins, with the learned potential OrbMol-v2 (3 atoms): 15 s on 4 vCPUs (Intel Xeon).", "ωB97X-D3(BJ) relaxations of a cation, with its vibrations, and its single points in four functionals and with spin–orbit coupling, in PySCF, 5 runs (1 to 3 atoms): 4 to 134 s each on 4 vCPUs (AMD EPYC, Intel Xeon).", "ωB97X-D3(BJ) relaxations of an anion, with its vibrations, and its single points in four functionals and with spin–orbit coupling, in PySCF, 5 runs (1 to 3 atoms): 4 to 267 s each on 4 vCPUs (AMD EPYC)."]}